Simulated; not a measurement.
{"formula": "Hf2ZrRh3", "space_group": "P-3m1", "property": "electric field gradients and quadrupole couplings", "method": {"name": "r²SCAN", "program": "dft", "known_error": "In our tests on 74 crystals, 83 quadrupole couplings of various elements lay typically 10% from the measured ones, and within 25% four times in five, though small ones can be far off."}, "notes": ["The gradients are for atoms at rest. Vzz is the tensor's principal value of largest size. A coupling is the size of eQVzz/h, for the isotope's tabulated quadrupole moment Q (Stone, IAEA, INDC(NDS)-0833, 2021). A site's number counts its element's sites in the structure's order.", "Spin–orbit coupling is left out, which can move the gradients at and beside Hf. In our tests it moved some heavy elements' by next to nothing, and Bi's in Bi₂Se₃ by over half."], "caution": "Some of these results are doubtful; see the notes after them.", "structure": {"cell": {"a": 4.565, "c": 5.809}, "sites": [["Hf", "2d", "1/3", "2/3", 0.3275], ["Zr", "1a", 0, 0, 0], ["Rh", "1b", 0, 0, 0.5], ["Rh", "2d", "1/3", "2/3", 0.7934]], "relaxed_in": "r²SCAN", "starting_structure": "a calculated one from the Alexandria database"}, "values": {"sites": {"Hf": {"Vzz_1e21_V_per_m2": 4.78, "asymmetry": 0.0, "Vzz_axis": "along c (towards a neighbouring Rh)", "isotope": "177Hf", "quadrupole_coupling_size_MHz": 389, "highest_NQR_line_MHz": 83.4}, "Zr": {"Vzz_1e21_V_per_m2": -3.07, "asymmetry": 0.0, "isotope": "91Zr", "quadrupole_coupling_size_MHz": 13.1, "highest_NQR_line_MHz": 3.92}, "Rh1": {"Vzz_1e21_V_per_m2": -1.7, "asymmetry": 0.0}, "Rh2": {"Vzz_1e21_V_per_m2": -0.1, "asymmetry": 0.0}}}, "ground_state": {"method": "r²SCAN", "program": "dft", "energy_above_hull_meV_per_atom": 79, "magnetic_order": "none"}, "notes_on_the_results": {"notes": ["At Zr, Rh1 and Rh2, a coarser mesh of k-points may change the gradient by up to a quarter, or by 0.04 × 10²¹ V/m² where it is small."]}, "run_times": {"this_property": ["r²SCAN single point with electric field gradients (6 atoms, 3,888 k-points): 9 s on 16 vCPUs (AMD EPYC).", "r²SCAN single point with electric field gradients (6 atoms, 2,112 k-points): 62 s on 4 vCPUs (Intel Xeon).", "Together these used 6.5 vCPU-minutes."]}}